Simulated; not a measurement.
{"formula": "C20H14F4O4", "space_group": "P-1", "property": "electric field gradients and quadrupole couplings", "method": {"name": "r²SCAN+rVV10", "program": "dft", "known_error": "In our tests on 74 crystals, 83 quadrupole couplings of various elements lay typically 10% from the measured ones, and within 25% four times in five, though small ones can be far off."}, "notes": ["The gradients are for atoms at rest. Vzz is the tensor's principal value of largest size. A coupling is the size of eQVzz/h, for the isotope's tabulated quadrupole moment Q (Stone, IAEA, INDC(NDS)-0833, 2021). A site's number counts its element's sites in the structure's order.", "Our tests had no ²H. Where water or a CH₃, NH₃ or NH₄ group turns, a measured coupling is an average, and can be far smaller.", "The remaining notes are on the crystal's structure and ground state.", "In a crystal of molecules, the gap in r²SCAN+rVV10 was typically 35 to 45% narrower than by G₀W₀ in our tests."], "caution": "Some of these results are doubtful; see the notes after them.", "values": {"sites": {"C1": {"Vzz_1e21_V_per_m2": 2.6, "asymmetry": 0.63}, "C2": {"Vzz_1e21_V_per_m2": 2.69, "asymmetry": 0.35}, "C3": {"Vzz_1e21_V_per_m2": 1.94, "asymmetry": 0.25}, "C4": {"Vzz_1e21_V_per_m2": 3.81, "asymmetry": 0.28}, "C5": {"Vzz_1e21_V_per_m2": -4.42, "asymmetry": 0.88}, "C6": {"Vzz_1e21_V_per_m2": 1.83, "asymmetry": 0.31}, "C7": {"Vzz_1e21_V_per_m2": -3.38, "asymmetry": 0.83}, "C8": {"Vzz_1e21_V_per_m2": 4.66, "asymmetry": 0.2}, "C9": {"Vzz_1e21_V_per_m2": -4.37, "asymmetry": 0.84}, "C10": {"Vzz_1e21_V_per_m2": 1.5, "asymmetry": 0.11}, "H1": {"Vzz_1e21_V_per_m2": 2.8, "asymmetry": 0.08, "isotope": "2H", "quadrupole_coupling_size_MHz": 0.193, "highest_NQR_line_MHz": 0.149}, "H2": {"Vzz_1e21_V_per_m2": 2.88, "asymmetry": 0.07, "isotope": "2H", "quadrupole_coupling_size_MHz": 0.199, "highest_NQR_line_MHz": 0.153}, "H3": {"Vzz_1e21_V_per_m2": 2.83, "asymmetry": 0.06, "isotope": "2H", "quadrupole_coupling_size_MHz": 0.196, "highest_NQR_line_MHz": 0.15}, "H4": {"Vzz_1e21_V_per_m2": 2.7, "asymmetry": 0.09, "isotope": "2H", "quadrupole_coupling_size_MHz": 0.187, "highest_NQR_line_MHz": 0.144}, "H5": {"Vzz_1e21_V_per_m2": 2.78, "asymmetry": 0.03, "isotope": "2H", "quadrupole_coupling_size_MHz": 0.192, "highest_NQR_line_MHz": 0.146}, "H6": {"Vzz_1e21_V_per_m2": 2.93, "asymmetry": 0.08, "isotope": "2H", "quadrupole_coupling_size_MHz": 0.202, "highest_NQR_line_MHz": 0.156}, "H7": {"Vzz_1e21_V_per_m2": 2.66, "asymmetry": 0.08, "isotope": "2H", "quadrupole_coupling_size_MHz": 0.184, "highest_NQR_line_MHz": 0.142}, "O1": {"Vzz_1e21_V_per_m2": 15.2, "asymmetry": 0.42, "Vzz_axis": "at 35° to its shortest bond (to C)", "isotope": "17O", "quadrupole_coupling_size_MHz": 9.42, "highest_NQR_line_MHz": 2.74}, "O2": {"Vzz_1e21_V_per_m2": -14.7, "asymmetry": 0.05, "Vzz_axis": "at 90° to its shortest bond (to C)", "isotope": "17O", "quadrupole_coupling_size_MHz": 9.08, "highest_NQR_line_MHz": 2.72}, "F1": {"Vzz_1e21_V_per_m2": 27.2, "asymmetry": 0.17}, "F2": {"Vzz_1e21_V_per_m2": 27.3, "asymmetry": 0.16}}}, "structure": {"cell": {"a": 3.893, "b": 10.479, "c": 10.239, "alpha": 79.1, "beta": 84.4, "gamma": 93.12}, "sites": [["C", "2i", 0.0023, 0.3324, 0.0957], ["C", "2i", 0.0161, 0.8824, 0.2803], ["C", "2i", 0.0475, 0.7552, 0.261], ["C", "2i", 0.0768, 0.4395, 0.9989], ["C", "2i", 0.1028, 0.3457, 0.6402], ["C", "2i", 0.1624, 0.0944, 0.6028], ["C", "2i", 0.1627, 0.2111, 0.0831], ["C", "2i", 0.1902, 0.9903, 0.1736], ["C", "2i", 0.3043, 0.2005, 0.5074], ["C", "2i", 0.2812, 0.3282, 0.5221], ["H", "2i", 0.1885, 0.7356, 0.1714], ["H", "2i", 0.1939, -0.0035, 0.587], ["H", "2i", 0.1809, 0.6689, 0.817], ["H", "2i", 0.1736, 0.9675, 0.0747], ["H", "2i", 0.2607, 0.4336, 0.9136], ["H", "2i", 0.3974, 0.4086, 0.4458], ["H", "2i", 0.465, 1.0044, 0.1851], ["O", "2i", 0.0348, 0.1108, 0.1814], ["O", "2i", 0.3839, 0.1995, 0.9945], ["F", "2i", 0.0768, 0.4691, 0.6603], ["F", "2i", 0.476, 0.1794, 0.3931]], "relaxed_in": "r²SCAN+rVV10", "starting_structure": "a measured one from the Crystallography Open Database"}, "ground_state": {"method": "r²SCAN+rVV10", "program": "dft", "energy_above_hull_meV_per_atom": 294, "magnetic_order": "none"}, "notes_on_the_results": {"notes": ["By Löwdin's projections, O1's p orbital along the axis of Vzz holds 1.28 electrons, and the two across it 1.70 each on average; O2's p orbital along the axis of Vzz holds 1.82 electrons, and the two across it 1.48 each on average. These counts move charge from anions to cations, so they compare only between sites with like neighbours, and to about 0.03 electron. In our tests such counts followed large changes of a gradient, but not always those of about 10%.", "Where the asymmetry is near 1, Vzz's sign and axis say little.", "The remaining notes are on the crystal's structure and ground state.", "Its volume ends 8% smaller than in the measured structure from which it began. The calculation leaves out thermal and zero-point expansion."]}, "run_times": {"this_property": ["r²SCAN+rVV10 single point with electric field gradients (42 atoms, 108 k-points): 19 s on 16 vCPUs (AMD EPYC).", "r²SCAN+rVV10 single point (42 atoms, 108 k-points): 26 s on 16 vCPUs (AMD EPYC).", "Together these used 12 vCPU-minutes."]}}